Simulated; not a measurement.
{"formula": "MgCdSe2", "space_group": "Pmc2_1", "property": "relaxed structure and formation energy", "method": {"name": "r²SCAN+rVV10", "program": "dft", "known_error": "On compounds with a large volume per atom in our tests, it missed measured formation enthalpies by 0.06 eV per atom and volumes by 1.7% on average. Its competing phases and elements may have used one too. Put on one zero, their energies agreed within 0.13 meV per atom in nine of ten, but about one magnetic run in fifty ended in another state."}, "notes": ["A learned potential took the relaxation's first steps, and DFT finished it. No distortion of lower symmetry was looked for, except any that an order of spins or orbitals brings, so the crystal may be unstable against one.", "The hull is built from a list of measured and predicted phases of these elements, in the same method. Most of those were relaxed by a learned potential and then loosely by DFT, which in a few left the potential's cell as it was.", "A label such as Se1 counts that element's sites, in the structure's order.", "The formation energy is relative to hcp Mg, hcp Cd and trigonal Se.", "The gap in r²SCAN+rVV10 is typically 20 to 30% too narrow, by our tests."], "structure": {"cell": {"a": 4.265, "b": 7.364, "c": 6.928}, "sites": [["Mg", "2a", 0, 0.1665, 0], ["Cd", "2b", 0.5, 0.3317, 0.4983], ["Se", "2a", 0, 0.1594, 0.6297], ["Se", "2b", 0.5, 0.3269, 0.1157]], "relaxed_in": "r²SCAN+rVV10", "before_relaxation": {"source": "a calculated one from the Alexandria database", "space_group": "Pmc2_1", "cell": {"a": 4.323, "b": 7.462, "c": 7.023}, "sites": [["Mg", "2a", 0, 0.1668, 0], ["Cd", "2b", 0.5, 0.331, 0.4976], ["Se", "2a", 0, 0.1587, 0.6298], ["Se", "2b", 0.5, 0.3268, 0.1149]]}}, "values": {"formation_energy_eV_per_atom": -1.088, "energy_above_hull_meV_per_atom": 12, "cohesive_energy_eV_per_atom": 3.23, "band_gap_eV": 2.12, "gap_is_direct": true, "least_direct_gap_eV": 2.12, "density_g_per_cm3": 4.5, "volume_Å3_per_atom": 27.19, "magnetic_order": "none", "dimensions_of_bonding": 3, "is_polar": true, "nearest_neighbours_Å": {"Mg–Se": 2.56, "Cd–Se": 2.64}, "neighbours": {"Mg": "4 Se (1 at 2.56 and 3 at 2.57 Å) [MgSe₄ tetrahedron]", "Cd": "4 Se (3 at 2.64 and 1 at 2.65 Å) [CdSe₄ tetrahedron]", "Se1": "2 Mg at 2.56 and 2.57 Å and 2 Cd at 2.64 Å", "Se2": "2 Mg at 2.57 Å and 2 Cd at 2.64 and 2.65 Å"}, "lowest_mixture_of_other_formulas": [{"formula": "CdSe", "space_group": "P6_3mc", "share_of_atoms": 0.5, "formation_energy_eV_per_atom": -0.726, "structure_is_from": "the Materials Project"}, {"formula": "MgSe", "space_group": "Fm-3m", "share_of_atoms": 0.5, "formation_energy_eV_per_atom": -1.473, "structure_is_from": "the Materials Project"}], "energy_above_that_mixture_meV_per_atom": 12}, "notes_on_the_results": {"notes": ["Through its 4 Se, Mg shares corners with 4 Mg (Mg–Se–Mg 112°) and 8 Cd. Through its 4 Se, Cd shares corners with 8 Mg and 4 Cd (Cd–Se–Cd 107 to 108°).", "Another structure of this formula, one built by analogy in space group P-4m2, lies 2 meV per atom above the crystal, which counts as a tie, and has nearly the same volume.", "No moments survive from a start with parallel spins.", "The band gap is direct, at Γ."]}, "run_times": {"relaxation_and_ground_state": ["The learned potential PET-MAD, first guess at the structure, which DFT may not use (8 atoms): 14 s on 4 vCPUs (AMD EPYC).", "r²SCAN+rVV10 single point, 2 runs (8 atoms): 17 s (54 k-points, spin-polarised) and 17 s (168 k-points) on 4 vCPUs (AMD EPYC).", "r²SCAN+rVV10 relaxation (8 atoms, 54 k-points, 4 steps): 14 s on 4 vCPUs (AMD EPYC).", "r²SCAN+rVV10 single point with band energies, 2 runs (8 atoms, 54 k-points): 9 s (bands at 4 k-points) and 18 s (bands at 68 k-points) on 4 vCPUs (AMD EPYC).", "Together these used 5.9 vCPU-minutes."]}}